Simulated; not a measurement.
{"formula": "Pu2BrF4", "space_group": "R-3m", "property": "plasma frequency and Fermi velocity", "method": {"name": "r²SCAN+U (U = 1 eV on Pu)", "program": "The DFT code and BoltzTraP2 26.3.1", "known_error": "In our tests on 28 metals, its plasma frequencies missed the measured ones by 13% in the median and were mostly too high, most of all in the magnets Fe and FeSn, at 1.7 and 2.6 times the measured."}, "notes": ["BoltzTraP2 interpolated the bands from 1278 irreducible k-points. The sums over the Fermi surface are at 300 K, without spin–orbit coupling, averaged over magnetic domains. The plasma frequency is Drude's, unscreened. All electrons are taken to have one mean free path λ, which isn't calculated. Correlations that make electrons heavier are left out.", "In reality an actinide's 5f bands are much changed by spin–orbit coupling and by correlation, which are left out, so these figures are only a rough guide wherever those bands reach the Fermi level.", "These figures depend on the U, and this method can leave a real Mott insulator metallic.", "These are the figures of the magnetic order that is given, and can change much with that order.", "The remaining notes are on the crystal's structure and ground state.", "The ground state's moments on plutonium are the spins alone, without the orbital moments that spin–orbit coupling brings. The real moments on plutonium, and their order, may be quite different, and in many such metals they vanish.", "r²SCAN+U can choose the wrong magnetic order, or give one to a crystal that really has none."], "caution": "Some of these results are doubtful; see the notes after them.", "structure": {"cell": {"a": 4.178, "c": 24.152}, "sites": [["Pu", "6c", 0, 0, 0.2371], ["Br", "3a", 0, 0, 0], ["F", "6c", 0, 0, 0.1372], ["F", "6c", 0, 0, 0.4254]], "relaxed_in": "r²SCAN+U (U = 1 eV on Pu)", "starting_structure": "a calculated one from the Alexandria database"}, "values": {"plasma_frequency_eV": 0.38, "rms_fermi_velocity_1e5_m_per_s": 0.32, "resistivity_times_mean_free_path_1e-16_ohm_m2": 128, "lowest_plasma_frequency_eV": 0.16, "highest_plasma_frequency_eV": 0.61, "resistivity_times_mean_free_path_along_best_axis_1e-16_ohm_m2": 52.8, "resistivity_times_mean_free_path_along_worst_axis_1e-16_ohm_m2": 454, "spin_polarisation_of_current_percent": 100}, "ground_state": {"method": "r²SCAN+U", "program": "dft", "energy_above_hull_meV_per_atom": 0, "magnetic_order": "ferromagnetic", "kind_of_order_is_decided_in_this_method": false}, "notes_on_the_results": {"notes": ["The plasma frequency is 0.16 eV in the ab plane and 0.61 along c, with a root mean square of 0.38.", "The resistivity times λ is 454 × 10⁻¹⁶ Ω m² in the ab plane and 52.8 along c, with a harmonic mean of 128.", "The mean plasma frequency is 0.38 eV for the majority spin and 0.00 eV for the minority spin, which add in squares. In these sums the two spins have 0.91 and 0.00 states per eV and atom. With one relaxation time, the current's spin polarisation is 100%, in favour of the majority spin.", "A plasma frequency under 0.2 eV may be mostly the k-mesh's noise.", "The remaining notes are on the crystal's structure and ground state.", "The lowest calculated mixture of competing phases rests on the fitted energy of Pu, with which that metal's compounds can be off by 1 eV for each of its atoms. Alloys and other metal-rich compounds of Pu are left out in r²SCAN+U, and one of them might lower the mixture.", "The magnetic order is undecided, since the lowest states are too close to rank with confidence.", "In its magnetic order, a distortion strains the crystal by up to 0.9% and shifts atoms by up to 0.05 Å, which is averaged out in the structure that is given.", "The crystal comes out as a metal with its U, which suits insulators: a U favours moments, and an order of charges or orbitals that would open a gap can be missed."]}, "run_times": {"this_property": ["r²SCAN+U single point with band energies, 5 runs (7 atoms, 720 k-points, spin-polarised): from 51 s (bands at 320 k-points) to 1.7 min (bands at 1,278 k-points) on 16 vCPUs, summing to 5.6 min.", "BoltzTraP2, band interpolation and Boltzmann transport, 3 runs (7 atoms, 2 bands): from 2 s (168 irreducible k-points) to 7 s (1,278 irreducible k-points) on 4 vCPUs (Intel Xeon), summing to 12 s.", "Together these used 90 vCPU-minutes."]}}